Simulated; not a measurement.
{"formula": "MnClO2", "space_group": "R-3m", "property": "band gap", "method": {"name": "HSE06, without phonons or spin–orbit coupling", "program": "dft", "known_error": "In our tests HSE06 left no gap in two magnets that are measured to have one of about 1 eV or more."}, "notes": ["The calculation keeps the crystal's symmetry, so it could miss a gap that needs orbitals or charges to order, or atoms to pair.", "The remaining notes are on the crystal's structure and ground state.", "r²SCAN+U can choose the wrong magnetic order, or give one to a crystal that really has none."], "caution": "The crystal's structure or ground state is in some doubt; see the notes after the results.", "values": {"sizes_of_the_largest_moments_within_atomic_spheres_μB": {"Mn": 3.74, "O": 0.15}}, "structure": {"cell": {"a": 3.207, "c": 17.251}, "sites": [["Mn", "3a", 0, 0, 0], ["Cl", "3b", 0, 0, 0.5], ["O", "6c", 0, 0, 0.3873]], "relaxed_in": "r²SCAN+U (U = 1.7 eV on Mn)", "starting_structure": "a calculated one from the Alexandria database"}, "ground_state": {"method": "r²SCAN+U", "program": "dft", "energy_above_hull_meV_per_atom": 302, "band_gap_eV": 0.0, "magnetic_order": "antiferromagnetic", "kind_of_order_is_decided_in_this_method": false}, "notes_on_the_results": {"notes": ["The remaining notes are on the crystal's structure and ground state.", "The magnetic order is undecided, since the lowest states are too close to rank with confidence.", "The Mn ions lie on a symmetry axis and, by a rough count from the net moment, may have their d level partly filled, and no run started from a Jahn–Teller distortion that alternates from ion to ion. So r²SCAN+U could have missed a gap that needs such a distortion, or an order of the orbitals or charges.", "The crystal comes out as a metal with its U, which suits insulators: a U favours moments, and an order of charges or orbitals that would open a gap can be missed."]}, "run_times": {"this_property": ["HSE06 single point with band energies, 2 runs (8 atoms, 169 k-points, bands at 4 k-points, spin-polarised): 34 to 39 s each on 16 vCPUs (Intel Xeon).", "PBEsol+U single point, 6 runs (8 atoms, 25 k-points, spin-polarised): 5 to 9 s each on 4 vCPUs (Intel Xeon), summing to 42 s.", "PBEsol+U search for the lowest filling of the orbitals (8 atoms, 25 k-points, spin-polarised, light settings): 5 s on 4 vCPUs (Intel Xeon).", "Together these used 23 vCPU-minutes."]}}